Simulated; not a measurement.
{"formula": "Mn2Zr3S8", "space_group": "C2/m", "property": "magnetic ground state among collinear orders", "method": {"name": "r²SCAN", "program": "dft", "known_error": "On insulators without a U in our tests, it told rightly whether a magnet has a net moment or is an antiferromagnet in 124 of 135, missed measured ordered moments by 0.4 μB on average, and gave an order to 9 of 22 that really have none. Its competing phases and elements may have used any of our builds. Put on one zero, their energies agreed within 0.13 meV per atom in nine of ten, but about one magnetic run in fifty ended in another state."}, "notes": ["The moments are spins alone, and a site's is that within a sphere whose radius is about 0.4 of its atom's shortest bond."], "caution": "Some of these results are doubtful; see the notes after them.", "structure": {"cell": {"a": 11.996, "b": 7.337, "c": 6.456, "beta": 95.66}, "sites": [["Mn", "4i", 0.2818, 0, 0.9399], ["Zr", "2a", 0, 0, 0], ["Zr", "4h", 0, 0.2543, 0.5], ["S", "4i", 0.1185, 0, 0.3486], ["S", "4i", 0.3807, 0, 0.6309], ["S", "8j", 0.1278, 0.239, 0.851]], "relaxed_in": "r²SCAN", "starting_structure": "a calculated one from the Alexandria database"}, "values": {"magnetic_order": "antiferromagnetic", "kind_of_order_is_decided_in_this_method": true, "net_moment_μB_per_formula_unit": 0.0, "site_moments_μB": {"Mn": [4.22, -4.22]}, "list_of_orders": [{"order": "the ground state's order (spins opposed in none of the Mn–Mn pairs at 3.84 Å, all at 5.22 Å and none at 6.46 Å)", "energy_meV_per_magnetic_atom": -12.8}, {"order": "spins opposed in none of the Mn–Mn pairs at 3.84 Å, none at 5.22 Å and all at 6.46 Å", "energy_meV_per_magnetic_atom": -12.2}, {"order": "spins opposed in half of the Mn–Mn pairs at 3.84 Å, none at 5.22 Å and all at 6.46 Å", "energy_meV_per_magnetic_atom": -8.3}, {"order": "spins opposed in none of the Mn–Mn pairs at 3.84 Å, all at 5.22 Å and all at 6.46 Å", "energy_meV_per_magnetic_atom": -6.6}, {"order": "spins opposed in all of the Mn–Mn pairs at 3.84 Å, all at 5.22 Å and none at 6.46 Å", "energy_meV_per_magnetic_atom": -4.6}, {"order": "parallel spins", "energy_meV_per_magnetic_atom": 0}]}, "ground_state": {"method": "r²SCAN", "program": "dft", "energy_above_hull_meV_per_atom": 37}, "notes_on_the_results": {"notes": ["By their coarse meshes of k-points, the list's energies can be several meV off.", "Spins are parallel out to 3.84 Å, and opposed in all of the Mn–Mn pairs at 5.22 Å and in none at 6.46 Å. The spins form alternating (101) layers, 2.7 Å apart.", "This is the lowest state found from 12 collinear starts. The list's distances and energies, per Mn, are from rougher runs with fewer k-points, on the structure relaxed from parallel spins. With the full k-points, and relaxed only where that promised a gain, this state lies 12.7 meV per Mn below parallel spins. Relaxing this order promised next to no gain, so its structure is the one to which the parallel start relaxed. The list leaves out further states, from −5.9 up.", "Without a U, the gap in r²SCAN of a compound with moments on an open d shell can be several times too narrow."]}}